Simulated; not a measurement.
{"formula": "C8H6N2O3", "space_group": "P2_1/c", "property": "refractive index and optical absorption", "method": {"name": "r²SCAN+rVV10 by independent particles, moved to HSE06's gap, without excitons, local fields, phonons or spin–orbit coupling", "program": "dft", "known_error": "In our tests on three crystals of molecules or rare-gas atoms the refractive index was 6 to 9% too high, partly because their relaxed cells are denser than the measured ones."}, "notes": ["Local fields, which are strong in a molecule or a molecular ion, would lower the index most along its bonds, and can halve the birefringence, though they hardly changed a carbonate's.", "The onsets rest on HSE06's gap, which is too narrow in such crystals, and leave out excitons, which lower a real edge and so take back much of that error, or reverse it. In our two tests, that gap lay 0.3 and 0.4 eV above the measured edge of absorption.", "Coordinates of k are in the reciprocal axes of the conventional cell.", "The remaining notes are on the crystal's structure and ground state.", "In a crystal of molecules, the gap in r²SCAN+rVV10 was typically 35 to 45% narrower than by G₀W₀ in our tests."], "structure": {"cell": {"a": 7.073, "b": 7.105, "c": 13.698, "beta": 92.87}, "sites": [["C", "4e", 0.115, 0.2123, 0.4328], ["C", "4e", 0.1609, 0.0951, 0.8999], ["C", "4e", 0.2436, 0.1231, 0.0623], ["C", "4e", 0.2402, 0.5056, 0.4843], ["C", "4e", 0.3135, 0.0743, 0.1545], ["C", "4e", 0.3072, 0.6881, 0.4983], ["C", "4e", 0.3809, 0.6085, 0.6686], ["C", "4e", 0.3776, 0.7376, 0.5918], ["H", "4e", 0.0752, 0.6466, 0.2254], ["H", "4e", 0.1049, 0.106, 0.5729], ["H", "4e", 0.3111, 0.1717, 0.2153], ["H", "4e", 0.3032, 0.7114, 0.9386], ["H", "4e", 0.3937, 0.4986, 0.063], ["H", "4e", 0.4333, 0.6526, 0.7405], ["O", "4e", 0.0346, 0.0865, 0.3842], ["O", "4e", 0.1365, 0.633, 0.2918], ["O", "4e", 0.4481, 0.5857, 0.1113], ["N", "4e", 0.1097, 0.0502, 0.8114], ["N", "4e", 0.1707, 0.2013, 0.5295]], "relaxed_in": "r²SCAN+rVV10", "starting_structure": "a measured one from the Crystallography Open Database"}, "values": {"refractive_index_at_long_wavelengths": 1.91, "electronic_permittivity": 3.65, "refractive_index_at_589_nm": 2.02, "refractive_index_at_589_nm_by_polarisation": {"at 17° from a": 1.62, "along b": 2.08, "at 20° from c": 2.31}, "birefringence_at_long_wavelengths": 0.565, "birefringence_at_589_nm": 0.689, "abbe_number": 8.1, "onset_of_direct_absorption_at_1_per_μm_eV": 2.85, "onset_above_band_gap_eV": 0.03, "onset_of_direct_absorption_at_10_per_μm_eV": 3.13, "direct_absorption_at_589_nm_per_μm": 0, "efficiency_of_an_ideal_solar_cell_0.5_μm_thick_by_direct_absorption_percent": 5.8}, "ground_state": {"method": "r²SCAN+rVV10", "program": "dft", "energy_above_hull_meV_per_atom": 302, "magnetic_order": "none"}, "notes_on_the_results": {"notes": ["Every transition is moved up by 0.81 eV, which makes the least direct gap 2.85 eV, as in HSE06. The band gap in HSE06 is 2.81 eV, and without phonons nothing is absorbed between the two.", "The transition across r²SCAN+rVV10's least direct gap, at a point near k = (0.17, 0.4, 0), is weak: its Kane energy 2|p|²/m is 0.04 eV, as a mean over polarisations. That is summed over the 2 transitions within about 0.03 eV of the lowest. The first transition at that point whose mean Kane energy is 1 eV or more lies 2.10 eV higher.", "Some polarisation reaches 1 per μm at 2.85 eV, and at 3.04 eV all of them do, a spread of 0.19 eV. The first polarisation lies at 29° from c and the last at 37° from a, 85° apart.", "Up to 10 eV, the mean ε₂, smoothed by 0.1 eV, has 5 peaks, of which the lowest in energy and the most prominent are 2.1 at 3.2 eV, 4.7 at 4.0 eV, 5.9 at 5.0 eV and 4.5 at 5.7 eV.", "Sunlight (AM1.5G) offers 3.0 mA/cm² above the band gap of 2.81 eV, of which a film 500 nm thick on a mirror, with no reflection at its front, absorbs 2.5. With only the radiative loss of a perfect absorber with that gap, a film's efficiency would be 5.8%.", "The remaining notes are on the crystal's structure and ground state.", "Its volume ends 7% smaller than in the measured structure from which it began. The calculation leaves out thermal and zero-point expansion."]}, "run_times": {"this_property": ["HSE06 single point with band energies (76 atoms, 18 k-points, bands at 7 k-points): 85 s on 32 vCPUs (Intel Xeon).", "r²SCAN+rVV10 single point with independent-particle optics (76 atoms, 24 k-points, 306 bands, k·p interpolation between the k-points): 60 s on 16 vCPUs (Intel Xeon).", "r²SCAN+rVV10 single point with independent-particle optics (76 atoms, 24 k-points, 1 k-point for the optics, 96 empty bands): 45 s on 16 vCPUs (Intel Xeon).", "Together these used 73 vCPU-minutes."]}}